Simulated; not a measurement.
{"formula": "ZnF2", "space_group": "P4_2/mnm", "property": "the optical frequencies, with the atoms that move in each", "method": {"name": "lattice dynamics at Γ, starting from the crystal as relaxed in r²SCAN+D4", "program": "our DFT code", "run_in": "r²SCAN+D4", "as_run": ["Our DFT code calculated the vibrations at Γ from displacements in r²SCAN+D4, for the relaxed crystal."], "in_general": "The harmonic frequencies at the zone centre of the primitive cell are calculated in the ground state's own method and magnetic order, for a metal or an insulator. They leave out the longitudinal shift, anharmonicity and the rest of the zone, so they can't show that a crystal is stable. Against 15 or more crystals' measurements, r²SCAN's and HSE06's highest frequency was typically 2 or 3% off, more if soft. Our DFT code gives the force constants, or VASP the forces on displaced atoms, from which our own scripts take them. The scripts impose the crystal's symmetry and the acoustic sum rule, and find the modes."}, "notes": ["Our DFT code calculated the vibrations at Γ from displacements in r²SCAN+D4, for the relaxed crystal."], "structure": {"cell": {"a": 4.691, "c": 3.123}, "sites": [["Zn", "2a", 0, 0, 0], ["F", "4f", 0.303, 0.303, 0]], "relaxed_in": "r²SCAN+D4", "starting_structure": "a measured one from the Crystallography Open Database"}, "values": {"lowest_optical_vibration_at_Γ_in_cm⁻¹": 53, "highest_vibration_at_Γ_without_the_longitudinal_shift_in_cm⁻¹": 526}, "notes_on_the_results": {"notes": ["Optical vibrations at Γ in cm⁻¹, each with the element that has the largest share of its kinetic energy: 53 (100% F), 119 (83% Zn), 167 (×2, 73% F), 249 (×2, 98% Zn), 251 (×2, 100% F), 252 (100% F), 300 (63% F), 349 (100% F), 364 (83% F), 395 (×2, 88% F), 526 (100% F). In a polar crystal these are the transverse frequencies.", "Each element's frequency in cm⁻¹, if one of its atoms moved in every primitive cell, all in step, with the other atoms held, as a root mean square over sites and directions: Zn 200 and F 300. That leaves out the forces between an atom and its own copies, the nearest 3.1 Å away, so an atom that moved alone could be far faster. The root mean square of all the frequencies at Γ, with the three acoustic ones as zero, is 271 cm⁻¹."]}, "run_times": {"this_calculation": ["Our DFT code, r²SCAN+D4 finite-difference Γ-point phonons with their ground state (6 atoms, 128 k-points): 28 s on 4 vCPUs (Intel Xeon)."]}}